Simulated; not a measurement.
{"formula": "KNdS2", "space_group": "R-3m", "property": "refractive index and optical absorption", "method": {"name": "r²SCAN+rVV10 by independent particles, moved to HSE06's gap, without excitons, local fields, phonons or spin–orbit coupling", "program": "our DFT code"}, "notes": ["The 4f electrons of Nd are held in the core, so every transition from or to them is missing, and the real crystal can absorb light below these onsets.", "The onsets share the error of HSE06's gap. In our tests on six semiconductors with 4f electrons in the core, HSE06's gap was narrower than the measured one, mostly an edge of absorption, by 0.35 eV on average and by up to 0.6.", "Coordinates of k are in the reciprocal axes of the conventional cell.", "The remaining notes are on the crystal's structure and ground state.", "Nd is calculated as trivalent, with its 4f electrons held in the core, so their moment and levels are left out. Its PAW file is pslibrary's, regenerated with an added f projector that was set by agreement with VASP.", "The gap in r²SCAN+rVV10 is usually too narrow, but the 4f levels that are left out, above all Pr's and Tb's, can really lie inside a wide gap, and make the real one narrower still."], "caution": "The crystal's structure or ground state is in some doubt; see the notes after the results.", "values": {"refractive_index_at_long_wavelengths": 2.17, "electronic_permittivity": 4.7, "refractive_index_at_589_nm": 2.28, "refractive_index_at_589_nm_by_polarisation": {"across c": 2.32, "along c": 2.18}, "birefringence_at_long_wavelengths": 0.116, "birefringence_at_589_nm": 0.147, "abbe_number": 14, "onset_of_direct_absorption_at_1_per_μm_eV": 3.65, "onset_above_band_gap_eV": 0.53, "onset_of_direct_absorption_at_10_per_μm_eV": 3.76, "direct_absorption_at_589_nm_per_μm": 0, "efficiency_of_an_ideal_solar_cell_0.5_μm_thick_by_direct_absorption_percent": 0.6}, "structure": {"cell": {"a": 4.17, "c": 21.857}, "sites": [["K", "3a", 0, 0, 0], ["Nd", "3b", 0, 0, 0.5], ["S", "6c", 0, 0, 0.237]], "relaxed_in": "r²SCAN+rVV10", "starting_structure": "a measured one from the Crystallography Open Database"}, "ground_state": {"method": "r²SCAN+rVV10", "program": "our DFT code", "energy_above_hull_meV_per_atom": 0, "magnetic_order_without_4f_moments": "none"}, "notes_on_the_results": {"notes": ["Every transition is moved up by 0.65 eV, which makes the least direct gap 3.65 eV, as in HSE06. The band gap in HSE06 is 3.12 eV, and without phonons nothing is absorbed between the two.", "The transition across r²SCAN+rVV10's least direct gap, at the zone-boundary point k = (0, 0.5, 1), is allowed: its Kane energy 2|p|²/m is 1.86 eV, as a mean over polarisations (2.8 across c and 0.00 along c). Another strong transition lies only 0.05 eV higher, and isn't counted.", "The polarisations' onsets lie close together: their spread, from where one reaches 1 per μm to where all do, is 0.04 eV.", "Up to 11 eV, the mean ε₂, smoothed, has peaks of 6.6 at 4.5 eV and 8.8 at 7.2 eV.", "Sunlight (AM1.5G) offers 1.3 mA/cm² above the band gap of 3.12 eV, of which a film 500 nm thick on a mirror, with no reflection at its front, absorbs 0.2 by direct transitions. With only the radiative loss of a perfect absorber with that gap, a film's efficiency would be 0.6%. With so indirect a gap a real film also absorbs with a phonon's help, as silicon does, and could be far more efficient.", "The remaining notes are on the crystal's structure and ground state.", "Learned potentials relaxed some other structures of this formula and put them higher, and DFT didn't calculate them, so one may still be lower."], "on_the_method": {"known_error": "We have no test with 4f electrons held in the core, and in our tests on 54 other crystals with direct gaps over 1.2 eV, it missed the refractive index measured below the gap by 3% on average."}}, "run_times": {"this_property": ["Our DFT code, HSE06 single point with band energies (4 atoms, 108 k-points, bands at 2 k-points): 20 s on 16 vCPUs (AMD EPYC).", "Our DFT code, r²SCAN+rVV10 single point with independent-particle optics, 2 runs (4 atoms, 196 k-points): 8 s (1 k-point for the optics, 15 empty bands) and 38 s (26 empty bands) on 4 vCPUs (AMD EPYC).", "Together these used 8.4 vCPU-minutes."]}}